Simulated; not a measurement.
{"film": "amorphous In–Ga–Zn oxide (In:Ga:Zn = 3:1:2)", "defect": "one added H", "series": "Added H atoms in amorphous In–Ga–Zn oxide (In:Ga:Zn = 3:1:2), from site to site", "method": "Plane-wave PAW DFT in our DFT code, at the one k-point (¼, ¼, ¼) and at the film's own fixed lattice. r²SCAN found the structures, with the middle of a smooth cutoff at 330 eV in the searches and then at 540 eV. HSE06, DD-PBE0 and HISS are single points at those structures, at 510 eV. DD-PBE0 has 1/ε∞ = 0.26 of exact exchange, by the film's calculated ε∞, and HISS is a double range-separated hybrid. An even number of electrons was relaxed without spin, and then tested for a lower magnetic state in r²SCAN, but in the hybrids only at saddles with a narrow gap. \"HSE06, relaxed\" is no single point, but has each structure converged again in HSE06. At each charge DFT relaxed starting structures about the site, and for a full shell that stayed there a learned potential proposed more. The lowest form at the site was taken, which needn't be the lowest in the cell. Where hops were searched, it then settled, step by step, into any lower minimum that it reaches with its electrons kept, either over less than 0.2 eV or, if that minimum is no hop away, by a way no higher than its lowest hop. Values are for the settled form unless they say otherwise. H was searched throughout one sphere, of radius 3.5 Å about an O, so its forms lie at different places. At +1 it's a hydroxyl. At −1 it was searched as H⁻ on metal, and separately as a hydroxyl beside two electrons that metals trap within 4.2 Å of the H, and a level takes the lower of those in each method unless it says otherwise. That second search mostly began by drawing two metals together as the O between them made way. It had no learned potential, hops or settling, so how fast its form arises is unknown, and charge 0 wasn't started from it. A hop moves an O or H by over 1.5 Å to another site, or changes what an H is bonded to. It keeps any trapped electrons at every minimum and saddle on its way, and in r²SCAN has a barrier back of at least 0.15 eV. Its barrier is r²SCAN's highest saddle over the start, with no zero-point energy or correction for images. Where it has several, those within 0.1 eV of that one were tested too, and some lower ones, as where its prefactor is large. Its rate adds the waiting time over any of them that lengthens the wait by a quarter or more in some method. An untested one may still be the slowest. A rate is along that one way, and counts no time in any minimum but the start. A hop's end may fall further. A single hop may be undone, so these aren't the activation energies of diffusion. Climbing-image nudged elastic bands (NEBs) ran towards the likeliest neighbouring minima. A saddle was sought at each hump, and any that converged was relaxed down both sides, until saddles, or NEBs with no hump, joined the two ends, or a few rounds had run. The lowest hops found are given, with each sort of end in turn. Rates are from harmonic transition-state theory with quantum modes and no thermal expansion, times Skodje and Truhlar's tunnelling factor for a parabolic barrier. A prefactor is one saddle's rate divided by exp(−barrier/kT), so it includes the zero-point energy, which the barrier leaves out. Every method's rate has r²SCAN's prefactor, in which any other mode within 15 cm⁻¹ of zero counts as 15. The modes are the whole cell's, at the lower cutoff. Structures and charges are r²SCAN's. In, Ga and Zn count as bonded to O within 2.65, 2.35 and 2.5 Å, and to H within 2.45, 2.2 and 2.25. A bond to O is broken or made if it passes that by 0.15 Å on both sides. Coordinates are in Å from the O, the vacant site, the H or the middle of two H.", "film's_making": "The film is modelled by 7 cubic, periodic and stoichiometric cells of 168 atoms, with no surface and no hydrogen of their own. A learned potential cooled each from a melt, at 10 K/ps from 1,900 to 700 K, at no pressure. 1 more of this film's cells was dropped for beginning to crystallise. r²SCAN relaxed the cells to zero pressure, though a cube keeps a shear stress of about 1 GPa, and aged them: it put a vacancy (neutral, and +2) or a proton at each O, or a hydride beside each metal atom, relaxed, undid that and relaxed again, and kept any form that was over 0.04 eV lower with no O–O or metal–metal bond. A wider search can still find lower ones. A sputtered or ALD film isn't made so, and its structure may differ.", "known_errors": "At 34 sites r²SCAN's search was repeated with twice the effort and another seed. Of their 50 lowest barriers, 37 stayed within 0.05 eV. The rest moved by a median of 24%, and three several-fold, mostly as the defect began in another form. At the full cutoff and with opposite finite differences, 12 hops' r²SCAN prefactors moved by 0.08 of a decade (root mean square; 20%), but the harmonic approximation itself wasn't tested. Converged again in cells eight times as large, in r²SCAN at the lower cutoff, 61 barriers moved by 0.10 eV (root mean square; 12% of their mean), and most where the defect rearranges the film widely. Nine more had saddles whose filled level lay over r²SCAN's conduction edge or within 0.3 eV of it, and at least four of those ionised. Even with their electrons kept at the defect, the nine fell by 25% on average (17% in HSE06 at those structures), and two by over 75%. At the same structures, 31 r²SCAN barriers differed in VASP by 0.05 eV (root mean square; 6%). Against the RPA at the same structures, 36 barriers of defects with H were on average 12% lower in r²SCAN, and 7 to 8% in HSE06 and DD-PBE0, while HISS's scattered by 12%. For 24 of bare vacancies, the root mean square difference was 5% in HSE06 and DD-PBE0, 10% in r²SCAN and 14% in HISS. ", "lab_check": "We found no measurement of single hops in a film, or of H⁻'s, so only H⁺'s long-range diffusion was tested. For H⁺ in crystalline In₂O₃, HSE06's diffusivity at 450 °C was 6 times the measured one, within our bar of 30 times, but its activation energy was 44% (0.21 eV) too high, which misses our bar of 25%. In amorphous InGaZnO₄, HSE06's diffusivity (a geometric mean of eight cells) was off from four measured ones by a factor of 12 (from the logarithms' root mean square), within the bar of 30, being about 12 times too low at 100 °C and 19 times too high at 400. Its activation energy was 54% (0.44 eV) over the slope through those four, which misses the bar of 25%, and the other methods' were 46 to 68% over. The search was widened after the first comparison, in which HSE06 had a factor of 14 and 61%. The four are from one study, by way of a later paper's figure, of films rich in H whose ratio we took to be 1:1:1, and don't lie on one line: deuterium's slope up to 200 °C is 0.89 eV, and H's from 300 °C is 1.29. In crystalline ZnO, where we set no bar as measured slopes disagree, HSE06's diffusivity at 300 °C was about 85 times two measured ones, which traps may lower. Models of films' anneals and transistors' drift that were built on like calculations have missed their tests against measurements.", "cell": {"atoms": "In36 Ga12 Zn24 O96", "side_Å": 12.93, "film's_density_g/cm³": 6.19}, "site": "cell 4, site 139, an O that was chosen at random, apart from its cell's others", "charges": [{"charge": "+1", "start": {"hydrogen_is": "a hydroxyl", "hydrogen": [{"nearest_O_Å": 1.008, "next_O_Å": 1.54, "between_those_O_Å": 2.52, "nearest_O's_metals": "In at 2.12 Å (5 O), In at 2.23 Å (5 O)", "Bader_charge_e": 0.62}]}, "search": "64 relaxations at neighbouring places, 126 NEBs and 153 saddles", "hops": [{"hop": "the proton moves to another O", "saddles_on_the_way": 3, "at_the_highest": "a rearrangement on the way", "H_moves_Å": [2.14], "film's_change": {"furthest_move": "In by 1.25 Å", "move_over_0.5_Å": "3 In, 2 Zn and 5 O", "bonds_broken": "6 In–O, 1 Ga–O and 3 Zn–O", "bonds_made": "3 In–O, 1 Ga–O and 2 Zn–O"}, "saddle": {"its_unstable_mode_moves_most": "In", "hydrogen": [{"nearest_O_Å": 0.988, "next_O_Å": 1.66, "between_those_O_Å": 2.51, "nearest_O's_metals": "In at 2.14 Å (6 O), In at 2.15 Å (5 O), Zn at 2.17 Å (5 O)", "Bader_charge_e": 0.61}], "atoms_within_3.5_Å_of_the_moving_H_xyz": "H 0.00 0.00 0.00; O -0.10 -0.51 0.84; O 0.03 1.56 -0.57; In 0.64 1.21 1.91; Zn -1.85 1.07 -1.16; In -1.63 -1.97 0.54; O -2.44 -0.74 -1.02; Zn 1.43 -1.82 1.65; Ga 1.29 1.83 -1.90; O 2.38 -1.79 -0.09; O -0.68 -2.82 -1.45; O 0.58 0.55 -3.15; O 1.77 -0.28 2.82; O -2.71 1.95 0.45; In 1.35 -2.63 -1.67; O 2.57 1.84 1.42; Zn 0.10 3.49 -0.02", "imaginary_wavenumber_cm⁻¹": 62}, "end": {"hydrogen_is": "a hydroxyl", "hydrogen": [{"nearest_O_Å": 1.012, "next_O_Å": 1.53, "between_those_O_Å": 2.52, "nearest_O's_metals": "Zn at 2.18 Å (5 O), In at 2.21 Å (6 O), In at 2.22 Å (6 O)", "Bader_charge_e": 0.63}]}, "end_over_the_start_eV": {"r²SCAN": 0.27, "HSE06": 0.16, "DD-PBE0": 0.16, "HISS": 0.05, "HSE06, relaxed": 0.18}, "barrier_eV": {"r²SCAN": 0.53, "HSE06": 0.44, "DD-PBE0": 0.43, "HISS": 0.3, "HSE06, relaxed": 0.46}, "barrier's_range_across_methods": {"eV": 0.23, "percent_of_their_mean": 54}, "zero-point_change_eV": 0.04, "rates": {"100 °C": {"prefactor_THz": 0.8, "log10_of_the_rate_per_second": {"r²SCAN": 4.7, "HSE06": 6.0, "DD-PBE0": 6.1, "HISS": 7.8, "HSE06, relaxed": 5.7}, "range_in_decades": 3.1, "H's_rate_over_D's": 0.9}, "250 °C": {"prefactor_THz": 1.1, "log10_of_the_rate_per_second": {"r²SCAN": 6.9, "HSE06": 7.8, "DD-PBE0": 7.9, "HISS": 9.1, "HSE06, relaxed": 7.6}, "range_in_decades": 2.2, "H's_rate_over_D's": 0.9}, "400 °C": {"prefactor_THz": 1.2, "log10_of_the_rate_per_second": {"r²SCAN": 8.1, "HSE06": 8.8, "DD-PBE0": 8.9, "HISS": 9.8, "HSE06, relaxed": 8.6}, "range_in_decades": 1.7, "H's_rate_over_D's": 0.9}}}, {"hop": "the proton moves to another O", "saddles_on_the_way": 3, "H_moves_Å": [2.75], "film's_change": {"furthest_move": "Zn by 1.07 Å", "move_over_0.5_Å": "1 Zn, 2 In and 2 O", "bonds_broken": "3 In–O and 1 Zn–O", "bonds_made": "2 In–O and 2 Zn–O"}, "saddle": {"its_unstable_mode_moves_most": "H", "hydrogen": [{"nearest_O_Å": 1.195, "next_O_Å": 1.28, "between_those_O_Å": 2.41, "nearest_O's_metals": "In at 2.13 Å (5 O), In at 2.14 Å (6 O), Zn at 2.30 Å (5 O)", "Bader_charge_e": 0.59}], "atoms_within_3.5_Å_of_the_moving_H_xyz": "H 0.00 0.00 0.00; O 0.85 -0.24 0.81; O -1.19 -0.07 -0.46; In -0.80 -1.53 1.23; Zn -1.19 1.84 -0.59; O 0.73 2.36 -0.07; O 0.06 -2.38 -0.84; Zn -1.26 -1.29 -1.96; In 1.47 1.57 1.75; In 2.07 -1.92 -0.88; O 1.29 1.21 -2.56; O -1.97 2.54 1.10; Zn 2.27 -1.33 2.25; O -1.99 -0.25 2.82; Ga 2.00 2.50 -1.39", "imaginary_wavenumber_cm⁻¹": 1036}, "end": {"hydrogen_is": "a hydroxyl", "hydrogen": [{"nearest_O_Å": 0.975, "next_O_Å": 2.22, "between_those_O_Å": 2.82, "nearest_O's_metals": "Zn at 1.97 Å (4 O), Zn at 2.04 Å (4 O), In at 2.38 Å (6 O)", "Bader_charge_e": 0.58}]}, "end_over_the_start_eV": {"r²SCAN": 0.25, "HSE06": 0.26, "DD-PBE0": 0.25, "HISS": 0.21, "HSE06, relaxed": 0.27}, "barrier_eV": {"r²SCAN": 0.72, "HSE06": 0.69, "DD-PBE0": 0.69, "HISS": 0.65, "HSE06, relaxed": 0.7}, "barrier's_range_across_methods": {"eV": 0.07, "percent_of_their_mean": 10}, "zero-point_change_eV": -0.11, "rates": {"100 °C": {"prefactor_THz": 610.0, "log10_of_the_rate_per_second": {"r²SCAN": 5.1, "HSE06": 5.4, "DD-PBE0": 5.4, "HISS": 6.0, "HSE06, relaxed": 5.3}, "range_in_decades": 0.9, "H's_rate_over_D's": 4.3}, "250 °C": {"prefactor_THz": 190.0, "log10_of_the_rate_per_second": {"r²SCAN": 7.3, "HSE06": 7.6, "DD-PBE0": 7.6, "HISS": 8.0, "HSE06, relaxed": 7.5}, "range_in_decades": 0.7, "H's_rate_over_D's": 2.7}, "400 °C": {"prefactor_THz": 110.0, "log10_of_the_rate_per_second": {"r²SCAN": 8.7, "HSE06": 8.9, "DD-PBE0": 8.9, "HISS": 9.2, "HSE06, relaxed": 8.8}, "range_in_decades": 0.5, "H's_rate_over_D's": 2.1}}}, {"hop": "the proton moves to another O", "saddles_on_the_way": 3, "H_moves_Å": [2.96], "film's_change": {"furthest_move": "Zn by 1.15 Å", "move_over_0.5_Å": "3 Zn, 2 In and 4 O", "bonds_broken": "4 In–O and 5 Zn–O", "bonds_made": "2 In–O, 1 Ga–O and 3 Zn–O"}, "saddle": {"its_unstable_mode_moves_most": "H", "hydrogen": [{"nearest_O_Å": 1.103, "next_O_Å": 1.35, "between_those_O_Å": 2.4, "nearest_O's_metals": "Ga at 1.89 Å (5 O), Zn at 2.16 Å (4 O), Zn at 2.20 Å (4 O), In at 2.44 Å (5 O)", "Bader_charge_e": 0.62}], "atoms_within_3.5_Å_of_the_moving_H_xyz": "H 0.00 0.00 0.00; O -0.01 1.06 -0.30; O 0.05 -1.02 0.89; In 0.68 0.63 2.00; Zn -2.05 0.66 -0.87; Ga 1.34 1.48 -1.55; O 0.62 0.19 -2.80; O -2.52 -1.17 -0.74; In -1.59 -2.32 0.84; Zn 0.09 3.13 0.43; O -2.73 1.53 0.81; Zn 1.44 -2.27 1.94; O -0.07 2.51 2.25; O 2.60 1.37 1.70; O 2.54 -2.30 0.26; O -0.67 -3.23 -1.15", "imaginary_wavenumber_cm⁻¹": 201}, "end": {"hydrogen_is": "a hydroxyl", "hydrogen": [{"nearest_O_Å": 0.999, "next_O_Å": 1.83, "between_those_O_Å": 2.82, "nearest_O's_metals": "Ga at 1.90 Å (5 O), In at 2.16 Å (5 O), Zn at 2.18 Å (4 O)", "Bader_charge_e": 0.64}]}, "end_over_the_start_eV": {"r²SCAN": 0.58, "HSE06": 0.55, "DD-PBE0": 0.55, "HISS": 0.46, "HSE06, relaxed": 0.55}, "barrier_eV": {"r²SCAN": 0.8, "HSE06": 0.76, "DD-PBE0": 0.76, "HISS": 0.74, "HSE06, relaxed": 0.76}, "barrier's_range_across_methods": {"eV": 0.05, "percent_of_their_mean": 7}, "zero-point_change_eV": -0.1, "rates": {"100 °C": {"prefactor_THz": 370.0, "log10_of_the_rate_per_second": {"r²SCAN": 3.8, "HSE06": 4.3, "DD-PBE0": 4.3, "HISS": 4.5, "HSE06, relaxed": 4.3}, "range_in_decades": 0.7, "H's_rate_over_D's": 2.0}, "250 °C": {"prefactor_THz": 200.0, "log10_of_the_rate_per_second": {"r²SCAN": 6.6, "HSE06": 7.0, "DD-PBE0": 7.0, "HISS": 7.1, "HSE06, relaxed": 6.9}, "range_in_decades": 0.5, "H's_rate_over_D's": 1.6}, "400 °C": {"prefactor_THz": 140.0, "log10_of_the_rate_per_second": {"r²SCAN": 8.2, "HSE06": 8.5, "DD-PBE0": 8.4, "HISS": 8.6, "HSE06, relaxed": 8.4}, "range_in_decades": 0.4, "H's_rate_over_D's": 1.4}}}], "notes": ["It also shifts to and from a neighbouring place, over less than 0.2 eV and with too low a barrier back to count as a hop.", "The search ended while the defect was still finding lower forms, so few of this one's hops were tried."]}, {"charge": "−1", "start": {"hydrogen_is": "H on metal", "hydrogen": [{"nearest_O_Å": 2.351, "its_metals": "In at 1.78 Å (5 O), Ga at 2.16 Å (4 O)", "Bader_charge_e": -0.44}]}, "search": "22 relaxations at neighbouring places, 11 NEBs and 15 saddles", "ionising": "It can give electrons to the conduction band, as it becomes a hydroxyl. In r²SCAN the lowest such way found has its top 0.88 eV over the start. That is only an upper bound, and has no rate, since the band lies well over its true edge at this k-point.", "hops": [{"hop": "H moves among the metals", "saddles_on_the_way": 1, "H_moves_Å": [2.37], "film's_change": {"furthest_move": "O by 1.12 Å", "move_over_0.5_Å": "1 O", "bonds_broken": "1 In–O", "bonds_made": "1 In–O"}, "saddle": {"its_unstable_mode_moves_most": "H", "hydrogen": [{"nearest_O_Å": 2.441, "its_metals": "Ga at 1.60 Å (4 O)", "Bader_charge_e": -0.44}], "atoms_within_3.5_Å_of_the_moving_H_xyz": "H 0.00 0.00 0.00; Ga -1.35 0.54 0.68; O 0.16 0.85 2.28; O -2.26 -0.08 -0.96; O 2.41 0.46 -0.36; O 0.33 -2.40 -0.89; Zn 2.05 -1.26 -1.29; In 1.33 1.55 -1.85; In 2.05 0.96 1.62; O 0.91 -0.35 -2.69; In -0.52 -2.65 0.99; O -1.62 2.38 0.80; In -0.98 -1.26 -2.55; O -2.13 -0.29 2.20", "imaginary_wavenumber_cm⁻¹": 248}, "end": {"hydrogen_is": "H on metal", "hydrogen": [{"nearest_O_Å": 2.279, "its_metals": "Ga at 1.77 Å (4 O), In at 1.83 Å (4 O)", "Bader_charge_e": -0.44}]}, "end_over_the_start_eV": {"r²SCAN": 0.27, "HSE06": 0.23, "DD-PBE0": 0.23, "HISS": 0.17, "HSE06, relaxed": 0.23}, "barrier_eV": {"r²SCAN": 0.59, "HSE06": 0.55, "DD-PBE0": 0.54, "HISS": 0.48, "HSE06, relaxed": 0.55}, "barrier's_range_across_methods": {"eV": 0.12, "percent_of_their_mean": 21}, "zero-point_change_eV": 0.03, "rates": {"100 °C": {"prefactor_THz": 1.1, "log10_of_the_rate_per_second": {"r²SCAN": 4.0, "HSE06": 4.6, "DD-PBE0": 4.7, "HISS": 5.6, "HSE06, relaxed": 4.6}, "range_in_decades": 1.6, "H's_rate_over_D's": 1.2}, "250 °C": {"prefactor_THz": 1.4, "log10_of_the_rate_per_second": {"r²SCAN": 6.4, "HSE06": 6.8, "DD-PBE0": 6.9, "HISS": 7.5, "HSE06, relaxed": 6.8}, "range_in_decades": 1.1, "H's_rate_over_D's": 1.2}, "400 °C": {"prefactor_THz": 1.5, "log10_of_the_rate_per_second": {"r²SCAN": 7.7, "HSE06": 8.1, "DD-PBE0": 8.1, "HISS": 8.6, "HSE06, relaxed": 8.0}, "range_in_decades": 0.9, "H's_rate_over_D's": 1.2}}}, {"hop": "H moves among the metals", "saddles_on_the_way": 1, "H_moves_Å": [4.58], "film's_change": {"furthest_move": "O by 1.07 Å", "move_over_0.5_Å": "3 O", "bonds_broken": "1 In–O and 2 Zn–O"}, "saddle": {"its_unstable_mode_moves_most": "H", "hydrogen": [{"nearest_O_Å": 2.268, "its_metals": "In at 2.02 Å (5 O), In at 2.15 Å (5 O), Zn at 2.22 Å (3 O)", "Bader_charge_e": -0.49}], "atoms_within_3.5_Å_of_the_moving_H_xyz": "H 0.00 0.00 0.00; In 0.45 -1.62 1.13; In -0.10 -0.73 -2.03; Zn 0.17 2.19 -0.30; O -0.87 1.28 -1.66; O 1.09 -2.11 -0.80; O -0.14 -0.24 2.51; O -2.81 -0.03 0.53; O 1.84 0.05 -2.25; O 2.51 -0.83 1.32; Zn -2.71 0.98 -1.14; In -2.01 0.67 2.39; O -1.48 -2.65 1.08; In 2.95 -1.04 -0.86; Zn 0.91 1.27 2.99; O 1.92 2.63 -0.91; O -1.12 3.15 0.78", "imaginary_wavenumber_cm⁻¹": 325}, "end": {"hydrogen_is": "H on metal", "hydrogen": [{"nearest_O_Å": 2.593, "its_metals": "Zn at 1.63 Å (3 O), Zn at 1.67 Å (3 O)", "Bader_charge_e": -0.44}]}, "end_over_the_start_eV": {"r²SCAN": 0.44, "HSE06": 0.39, "DD-PBE0": 0.38, "HISS": 0.23, "HSE06, relaxed": 0.38}, "barrier_eV": {"r²SCAN": 1.64, "HSE06": 1.6, "DD-PBE0": 1.61, "HISS": 1.62, "HSE06, relaxed": 1.56}, "barrier's_range_across_methods": {"eV": 0.09, "percent_of_their_mean": 5}, "zero-point_change_eV": -0.02, "rates": {"100 °C": {"prefactor_THz": 50.0, "log10_of_the_rate_per_second": {"r²SCAN": -8.5, "HSE06": -7.9, "DD-PBE0": -8.0, "HISS": -8.2, "HSE06, relaxed": -7.3}, "range_in_decades": 1.2, "H's_rate_over_D's": 1.6}, "250 °C": {"prefactor_THz": 46.0, "log10_of_the_rate_per_second": {"r²SCAN": -2.2, "HSE06": -1.8, "DD-PBE0": -1.8, "HISS": -1.9, "HSE06, relaxed": -1.3}, "range_in_decades": 0.8, "H's_rate_over_D's": 1.4}, "400 °C": {"prefactor_THz": 44.0, "log10_of_the_rate_per_second": {"r²SCAN": 1.3, "HSE06": 1.6, "DD-PBE0": 1.6, "HISS": 1.5, "HSE06, relaxed": 2.0}, "range_in_decades": 0.6, "H's_rate_over_D's": 1.4}}}]}], "note_on_the_runs": "A run of rough relaxations has up to four, with the time of all and the steps of the longest.", "run_times": ["rough r²SCAN relaxations of a search, in our DFT code, 19 runs (169 atoms): 88 to 624 s each on 8 vCPUs (AMD EPYC).", "rough r²SCAN bands, with their saddles and descents, in our DFT code, 137 runs (169 atoms): 76 to 2,652 s each on 8 vCPUs (AMD EPYC, Intel Xeon).", "rough r²SCAN relaxations of a search, in our DFT code, 7 runs (169 atoms): 105 to 1,395 s each on 4 vCPUs (AMD EPYC, Intel Xeon).", "r²SCAN saddle search and single point, in our DFT code, 6 runs (169 atoms): 209 to 470 s each on 8 vCPUs (AMD EPYC).", "single points in HSE06, DD-PBE0, HISS, with the search for lower states, in our DFT code, 6 runs (169 atoms): 41 to 67 s each on one H100.", "HSE06 saddle search and single point, in our DFT code, 3 runs (169 atoms): 42 to 90 s each on one H100.", "r²SCAN relaxation and single point, in our DFT code, 5 runs (169 atoms): 173 to 285 s each on 8 vCPUs (AMD EPYC).", "HSE06 relaxation and single point, in our DFT code, 3 runs (169 atoms): 33 to 39 s each on one H100.", "the whole cell's rough r²SCAN force constants, by finite differences, in our DFT code, 5 runs (169 atoms): 219 to 264 s each on one H100.", "single points in HSE06, DD-PBE0, HISS, with the search for lower states, in our DFT code, 4 runs (169 atoms): 42 to 70 s each on one H200.", "HSE06 saddle search and single point, in our DFT code, 2 runs (169 atoms): 31 to 42 s each on one H200.", "HSE06 relaxation and single point, in our DFT code, 2 runs (169 atoms): 21 to 26 s each on one H200.", "the whole cell's rough r²SCAN force constants, by finite differences, in our DFT code, 3 runs (169 atoms): 172 to 236 s each on one H200.", "single points in r²SCAN, HSE06, DD-PBE0, HISS, with the search for lower states, in our DFT code, 2 runs (169 atoms): 42 to 94 s each on one H100."]}